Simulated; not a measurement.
{"series": "N between two crystals of C54 TiSi2(001)", "what_changes": "its amount", "about": "These values are gathered from the members' own records, and the series may have further members that aren't given here. A pair of members is compared in the methods that have both. The methods disagree on it if two put it in opposite orders, each by more than any stated margin, and it's otherwise too close to tell if one is within that margin. Signs are counted likewise. A percentage is null where the mean size is within the margin. Agreement between methods doesn't show that they're right.", "quantities": [{"quantity": "the specific resistance at 300 K, in fΩ m²", "methods_and_checks": ["Landauer transmission at zero bias between perfect leads, by plane-wave DFT, with every method on one structure. The value is 1/G − (1/G₁ + 1/G₂)/2, where G₁ and G₂ are the ballistic conductances of the two leads alone. A join with foreign atoms is in the lowest form that was found with the conductors' faces free to rearrange, and not as a process would leave it. Leads of one conductor are aligned or twinned, so their clean join has no ordinary grain boundary and little or no resistance, whereas two conductors' has its own. Its values can differ twofold between nearly tied forms, or between repeats. This method missed its lab check. On sharp joins of 27 pairs of elemental metals, the main method differed from the resistances measured in cold, mostly sputtered multilayers by a factor of 1.8 on average, with 16 too high, and several off by over threefold. A magnet counted by a quarter of the sum of its two spins' resistances. Without the 4 pairs that mix most in those samples the mean factor was 1.6. Where two pairs' measurements differ by over 75%, it ordered them rightly 83% of the time. Through a layer of h-BN it was many orders of magnitude under the one measurement, whose transferred sheet may not have been in clean contact. We found no usable measurement for a conducting liner, a residue or a compound's join."], "members": [{"member": "about 3 N atoms per nm²", "note": "It has 3.4 per nm². From the bottom up, the repeat's layers of atoms around the N are 6 Si + 3 Ti / 6 Si + 3 Ti + 1 N (over 0.7 Å) / 6 Si + 3 Ti + 1 N (over 0.7 Å) / 6 Si + 3 Ti, with 2.2, 2.3 and 2.2 Å between their mean heights. The plane there that the fewest bonds between the leads' atoms cross has 69% as many as in the lower crystal, counting a bond as fading from 2.62 to 2.93 Å. Other forms, in r²SCAN: 1.53 (0.01 J/m² higher) and 1.36 (0.02 J/m² higher).", "r²SCAN": 1.23, "PBEsol": 1.22, "LAK": 1.2}, {"member": "about 7.5 N atoms per nm²", "note": "It has 6.8 per nm². From the bottom up, the repeat's layers of atoms around the N are 6 Si + 3 Ti / 6 Si + 3 Ti + 2 N (over 0.9 Å) / 6 Si + 3 Ti + 2 N (over 0.9 Å) / 6 Si + 3 Ti, with 2.3, 2.5 and 2.3 Å between their mean heights. The plane there that the fewest bonds between the leads' atoms cross has 14% as many as in the lower crystal, counting a bond as fading from 2.62 to 2.93 Å. Other forms, in r²SCAN: 3.74 (0.01 J/m² higher) and 2.51 (0.01 J/m² higher).", "r²SCAN": 3.06, "PBEsol": 3.0, "LAK": 3.02}, {"member": "about 12 N atoms per nm²", "note": "It has 11.9 per nm². From the bottom up, the repeat's layers of atoms around the N are 6 Si + 3 Ti / 4 Si + 3 Ti + 1 N / 3 N + 2 Si / 3 N / 6 Si + 3 Ti / 6 Si + 3 Ti, with 2.1, 0.8, 1.4, 0.8 and 2.2 Å between their mean heights. The plane there that the fewest bonds between the leads' atoms cross has 19% as many as in the lower crystal, counting a bond as fading from 2.62 to 2.93 Å. Other forms, in r²SCAN: 3.57 (0.00 J/m² higher) and 3.46 (0.04 J/m² higher).", "r²SCAN": 3.51, "PBEsol": 3.4, "LAK": 3.58}], "agreement": {"margin": 0.02, "all methods": {"on_each_member's_sign": {"agree": 3, "disagree": 0}, "on_each_pair's_order": {"agree": 3, "disagree": 0}}, "PBEsol against r²SCAN": {"on_each_member's_sign": {"agree": 3, "disagree": 0}, "on_each_pair's_order": {"agree": 3, "disagree": 0}, "mean_difference": -0.06, "mean_absolute_difference_as_percent_of_the_mean_size": 2.3, "mean_absolute_difference_in_changes_between_members_as_percent_of_their_mean_size": 4.4}, "LAK against r²SCAN": {"on_each_member's_sign": {"agree": 3, "disagree": 0}, "on_each_pair's_order": {"agree": 3, "disagree": 0}, "mean_difference": 0.0, "mean_absolute_difference_as_percent_of_the_mean_size": 1.8, "mean_absolute_difference_in_changes_between_members_as_percent_of_their_mean_size": 4.8}}}, {"quantity": "the least work of separation that was found, with the foreign atoms free to take either face, in J/m²", "methods_and_checks": ["Plane-wave DFT, at 0 K, with the other methods as single points. A join with foreign atoms is in the lowest form that was found with the conductors' faces free to rearrange, and not as a process would leave it. Leads of one conductor are aligned or twinned, so their clean join has no ordinary grain boundary and little or no resistance, whereas two conductors' has its own. Its values can differ twofold between nearly tied forms, or between repeats. The work of separation is the least that was found for a cut at the join, with the foreign atoms free to take any place on either face, so a fast crack may need more. The leads' atoms only relax after each such move, though that can rebuild a face. None comes from or goes to the bulk on parting, so the faces keep any vacancies of the join. Works of adhesion missed our lab check, on 12 similar pairs, nearly all with Cu. Clean cells at 0 K differed from the measurements, most of which were made hot, by 99% of their size on average (10 too high)."], "members": [{"member": "about 3 N atoms per nm²", "note": "It has 3.4 per nm². From the bottom up, the repeat's layers of atoms around the N are 6 Si + 3 Ti / 6 Si + 3 Ti + 1 N (over 0.7 Å) / 6 Si + 3 Ti + 1 N (over 0.7 Å) / 6 Si + 3 Ti, with 2.2, 2.3 and 2.2 Å between their mean heights. The plane there that the fewest bonds between the leads' atoms cross has 69% as many as in the lower crystal, counting a bond as fading from 2.62 to 2.93 Å.", "r²SCAN": 2.86, "PBEsol": 3.15, "RPBE": 2.38}, {"member": "about 7.5 N atoms per nm²", "note": "It has 6.8 per nm². From the bottom up, the repeat's layers of atoms around the N are 6 Si + 3 Ti / 6 Si + 3 Ti + 2 N (over 0.9 Å) / 6 Si + 3 Ti + 2 N (over 0.9 Å) / 6 Si + 3 Ti, with 2.3, 2.5 and 2.3 Å between their mean heights. The plane there that the fewest bonds between the leads' atoms cross has 14% as many as in the lower crystal, counting a bond as fading from 2.62 to 2.93 Å.", "r²SCAN": 2.22, "PBEsol": 2.42, "RPBE": 1.7}, {"member": "about 12 N atoms per nm²", "note": "It has 11.9 per nm². From the bottom up, the repeat's layers of atoms around the N are 6 Si + 3 Ti / 4 Si + 3 Ti + 1 N / 3 N + 2 Si / 3 N / 6 Si + 3 Ti / 6 Si + 3 Ti, with 2.1, 0.8, 1.4, 0.8 and 2.2 Å between their mean heights. The plane there that the fewest bonds between the leads' atoms cross has 19% as many as in the lower crystal, counting a bond as fading from 2.62 to 2.93 Å. On parting, 4 Si + 2 Ti of the leads moved by over 1 Å (up to 3.9), and the work includes whatever that rebuilding gains.", "r²SCAN": 1.59, "PBEsol": 1.92, "RPBE": 1.0}], "agreement": {"margin": 0.05, "all methods": {"on_each_member's_sign": {"agree": 3, "disagree": 0}, "on_each_pair's_order": {"agree": 3, "disagree": 0}}, "PBEsol against r²SCAN": {"on_each_member's_sign": {"agree": 3, "disagree": 0}, "on_each_pair's_order": {"agree": 3, "disagree": 0}, "mean_difference": 0.273, "mean_absolute_difference_as_percent_of_the_mean_size": 12.3, "mean_absolute_difference_in_changes_between_members_as_percent_of_their_mean_size": 10.2}, "RPBE against r²SCAN": {"on_each_member's_sign": {"agree": 3, "disagree": 0}, "on_each_pair's_order": {"agree": 3, "disagree": 0}, "mean_difference": -0.53, "mean_absolute_difference_as_percent_of_the_mean_size": 23.8, "mean_absolute_difference_in_changes_between_members_as_percent_of_their_mean_size": 8.7}}}]}